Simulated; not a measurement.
{"material": "amorphous Hf₄₈Al₃₆Si₁₆ oxynitride with 11% N", "family": "amorphous high-κ oxides", "design": {"base": "Hf", "second": "Al", "second_percent": 36, "third": "Si", "third_percent": 16, "fourth": null, "fourth_percent": 0, "nitrogen": 11}, "nominal_atomic_percent": {"Al": 13.21, "Hf": 17.61, "N": 6.96, "O": 56.34, "Si": 5.87}, "method": "One cell of this glass, which learned potentials quenched from the melt and DFT then relaxed. One cell's values scatter about the glass's. Springs kept the hot anions from pairing. So fast a quench leaves more disorder than a real glass has, and the composition may really crystallise or unmix. VASP then calculated the cells in r²SCAN+rVV10 at one k-point, without spin. A cell counts as relaxed if no force is over 0.15 eV/Å. A learned potential proposes how the ions follow a strain or a field, and directions in which it slides are pinned. That can leave one cell's modulus a fifth too high. The moduli are Voigt's averages, an upper bound. Neighbours are counted within 1.32 times the cation's usual distance to its three nearest anions, and their means are over the cations. The mean bond length averages each kind of bond's median. The formation energy is from the elements' crystals and molecules, whose runs had their own cutoff and k-meshes, with no correction. The electrons' responses are plain r²SCAN's. The spectrum is of independent electrons on a finer mesh, with the empty bands raised by HSE06's shift. Tauc's line is fitted where α is 30,000 to 200,000 per cm, and no gap is given where it ends well below the cells' lowest transitions. The index is at 633 nm, from ε∞ in a finite field, with that spectrum's dispersion.", "check_against_measurements": {"summary": "Against measurements on dense films and bulk glasses of oxides and oxynitrides, this method's mean error, and its root-mean-square error in a change, were: density 1% low and 5% (45 cases); Young's modulus 18% low and 21% (29 cases); index 1% high and 3% (34 cases); dielectric constant κ 3% low and 37% (76 cases); Tauc gap 13% low and 23% (31 cases, and 1 with no value). Over amorphous materials of all sorts, they were 1% high and 2% for 50 bond lengths, and 1% high and 13% for 53 coordination numbers. No formation energy or thermal conductivity was compared.", "properties": {"density": {"bar": "met", "least_change_taken_as_resolved": "12%"}, "Young's modulus": {"bar": "missed, with an error in a change of 21% (23% among films), against a bar of 11% and 64% for predicting no change", "least_change_taken_as_resolved": "26%"}, "refractive index": {"bar": "missed, with an error in a change of 4.1% among films, against a bar of 3.5% and 19% for predicting no change", "least_change_taken_as_resolved": "7%"}, "dielectric constant κ": {"bar": "missed, with an error in a change of 37% (45% among films), against a bar of 15% and 90% for predicting no change", "least_change_taken_as_resolved": "57%"}, "Tauc gap": {"bar": "missed, with an error in a change of 23%, against a bar of 9% and 39% for predicting no change", "least_change_taken_as_resolved": "26%"}, "mean bond length": {"bar": "missed, with an error in a change of 2.7% among films, against a bar of 2% and 22% for predicting no change", "least_change_taken_as_resolved": "4%"}, "mean coordination number": {"bar": "missed, with an error in a change of 13% (15% among films), against a bar of 10% and 69% for predicting no change", "least_change_taken_as_resolved": "17%"}}}, "atoms_in_the_cell": {"Al": 13, "Hf": 17, "N": 7, "O": 55, "Si": 6}, "density_g_per_cm3": 6.58, "youngs_modulus_gpa": 144.465, "mean_coordination": 5.306, "mean_bond_length_angstrom": 1.974, "formation_energy_ev_per_atom": -3.176, "static_dielectric_constant": 14.613, "refractive_index": 1.951, "tauc_gap_ev": 4.868, "bulk_modulus_gpa": 122.874, "shear_modulus_gpa": 55.391, "electronic_dielectric_constant": 3.705, "hse06_gap_between_levels_at_gamma_ev": 4.982, "failures": [], "structure_from_the_learned_potential": {"cubic_cell_side_angstrom": 10.455, "positions_angstrom": {"Al": [[3.929, 0.71, 1.027], [8.33, 5.774, 7.219], [7.803, 9.922, 2.474], [3.279, 2.533, 8.232], [0.605, 4.823, 7.495], [9.562, 3.624, 5.418], [8.564, 4.928, 2.685], [2.164, 0.27, 3.052], [1.614, 2.898, 0.953], [5.233, 3.398, 10.284], [2.577, 4.159, 6.062], [7.092, 1.071, 10.044], [6.199, 7.898, 6.94]], "Hf": [[4.516, 9.71, 8.85], [8.65, 3.695, 9.94], [4.825, 9.16, 3.975], [9.99, 0.447, 4.93], [10.275, 1.507, 8.098], [6.004, 6.109, 1.504], [6.403, 3.528, 7.07], [2.819, 5.137, 9.858], [1.502, 9.007, 9.729], [4.949, 5.906, 4.531], [3.047, 7.169, 7.512], [8.257, 8.134, 9.83], [10.359, 8.261, 2.72], [9.772, 0.819, 0.912], [1.192, 4.989, 3.61], [2.471, 0.3, 6.487], [9.892, 8.228, 6.754]], "N": [[2.652, 9.171, 7.891], [8.888, 1.635, 9.605], [1.394, 7.003, 3.555], [6.167, 7.674, 5.137], [2.488, 5.016, 7.762], [2.389, 4.156, 2.072], [0.789, 4.313, 5.685]], "O": [[3.836, 10.217, 2.545], [3.098, 4.961, 4.601], [1.717, 1.95, 7.547], [9.01, 9.072, 1.047], [3.232, 9.771, 10.446], [4.549, 2.573, 1.258], [7.286, 5.904, 3.51], [6.063, 2.559, 5.298], [9.506, 2.007, 6.129], [8.13, 4.37, 6.106], [7.684, 7.409, 7.792], [9.6, 3.97, 3.683], [2.276, 1.403, 1.594], [10.003, 6.194, 7.554], [9.975, 5.944, 2.132], [4.898, 7.632, 8.09], [0.752, 7.648, 0.752], [5.317, 0.588, 10.256], [10.178, 3.579, 8.414], [10.295, 2.787, 1.044], [6.96, 1.574, 7.655], [2.589, 3.05, 9.865], [3.922, 0.898, 7.951], [0.46, 10.279, 6.809], [4.291, 0.425, 5.28], [3.887, 2.408, 3.691], [8.255, 8.242, 3.238], [0.897, 5.064, 10.422], [0.662, 0.391, 9.798], [3.611, 7.321, 5.389], [6.615, 7.545, 0.342], [7.372, 9.908, 9.031], [4.821, 3.4, 8.561], [2.587, 7.082, 9.501], [8.447, 9.93, 6.499], [5.062, 4.625, 2.862], [7.637, 4.721, 1.24], [1.338, 7.508, 6.273], [6.367, 10.065, 3.41], [9.105, 6.286, 10.151], [4.964, 7.305, 2.826], [4.76, 5.11, 0.196], [5.897, 9.661, 7.064], [10.077, 8.571, 8.762], [3.625, 2.745, 6.231], [6.831, 2.837, 10.206], [0.876, 9.865, 2.166], [7.685, 0.677, 1.192], [1.391, 1.067, 4.515], [7.571, 4.651, 8.466], [8.728, 6.917, 5.528], [2.53, 9.332, 4.554], [9.166, 0.463, 3.125], [5.457, 5.148, 6.286], [10.29, 8.906, 4.716]], "Si": [[7.248, 0.019, 7.44], [3.909, 3.505, 2.496], [10.449, 6.24, 0.555], [7.625, 7.291, 4.404], [4.598, 2.006, 5.075], [2.077, 7.793, 4.829]]}}, "structure_relaxed_by_dft": {"cubic_cell_side_angstrom": 10.457, "positions_angstrom": {"Al": [[3.927, 0.717, 1.022], [8.333, 5.776, 7.226], [7.793, 9.926, 2.47], [3.283, 2.532, 8.233], [0.605, 4.82, 7.509], [9.556, 3.621, 5.424], [8.566, 4.918, 2.685], [2.163, 0.272, 3.043], [1.604, 2.913, 0.944], [5.24, 3.399, 10.293], [2.574, 4.169, 6.062], [7.092, 1.072, 10.039], [6.2, 7.898, 6.945]], "Hf": [[4.514, 9.719, 8.848], [8.653, 3.698, 9.948], [4.81, 9.158, 3.982], [9.984, 0.447, 4.933], [10.274, 1.502, 8.101], [6.016, 6.108, 1.514], [6.396, 3.539, 7.079], [2.836, 5.139, 9.861], [1.501, 9.007, 9.756], [4.934, 5.911, 4.523], [3.045, 7.176, 7.507], [8.273, 8.13, 9.824], [10.354, 8.277, 2.712], [9.772, 0.816, 0.91], [1.178, 4.985, 3.617], [2.465, 0.304, 6.493], [9.902, 8.228, 6.748]], "N": [[2.647, 9.174, 7.908], [8.888, 1.629, 9.602], [1.378, 7.001, 3.553], [6.173, 7.681, 5.139], [2.49, 5.014, 7.762], [2.396, 4.162, 2.077], [0.783, 4.309, 5.693]], "O": [[3.843, 10.232, 2.547], [3.079, 4.981, 4.604], [1.719, 1.951, 7.547], [9.024, 9.073, 1.032], [3.229, 9.781, 10.457], [4.547, 2.575, 1.259], [7.293, 5.914, 3.494], [6.08, 2.542, 5.316], [9.499, 2.006, 6.13], [8.131, 4.374, 6.113], [7.691, 7.409, 7.795], [9.601, 3.964, 3.69], [2.27, 1.418, 1.593], [10.009, 6.195, 7.559], [9.982, 5.923, 2.134], [4.897, 7.635, 8.094], [0.75, 7.637, 0.753], [5.316, 0.591, 10.256], [10.181, 3.574, 8.427], [10.282, 2.803, 1.039], [6.954, 1.581, 7.678], [2.592, 3.05, 9.861], [3.929, 0.903, 7.944], [0.46, 10.281, 6.796], [4.285, 0.421, 5.29], [3.898, 2.413, 3.703], [8.261, 8.252, 3.233], [0.915, 5.052, 10.429], [0.66, 0.392, 9.797], [3.614, 7.353, 5.377], [6.639, 7.549, 0.359], [7.378, 9.902, 9.034], [4.823, 3.404, 8.57], [2.573, 7.081, 9.497], [8.457, 9.939, 6.508], [5.064, 4.626, 2.87], [7.639, 4.724, 1.238], [1.344, 7.52, 6.277], [6.367, 10.055, 3.424], [9.114, 6.268, 10.148], [4.964, 7.302, 2.835], [4.773, 5.113, 0.204], [5.896, 9.661, 7.067], [10.087, 8.575, 8.759], [3.636, 2.761, 6.238], [6.836, 2.839, 10.214], [0.894, 9.861, 2.13], [7.684, 0.67, 1.184], [1.38, 1.069, 4.502], [7.573, 4.651, 8.467], [8.737, 6.918, 5.524], [2.52, 9.345, 4.538], [9.187, 0.429, 3.109], [5.457, 5.159, 6.284], [10.301, 8.907, 4.715]], "Si": [[7.245, 0.024, 7.445], [3.912, 3.503, 2.502], [0.001, 6.223, 0.559], [7.627, 7.296, 4.4], [4.606, 2.004, 5.088], [2.064, 7.805, 4.822]]}}, "run_times": ["melt and quench on the learned potential PET-MAD-S 1.6 (with VASP's single points, to correct its pressure), 6 runs (98 to 103 atoms): 5,700 to 7,317 s each on 4 vCPUs (AMD EPYC).", "r²SCAN+rVV10 relaxation in VASP, 6 runs (98 to 103 atoms): 254 to 579 s each on 16 vCPUs (AMD EPYC, Intel Xeon).", "r²SCAN response to a field in VASP, 4 runs (98 to 101 atoms): 636 to 1,251 s each on 16 vCPUs (AMD EPYC, Intel Xeon).", "r²SCAN+rVV10 force constants in VASP, 4 runs (98 to 101 atoms): 427 to 1,546 s each on 16 vCPUs (AMD EPYC, Intel Xeon).", "r²SCAN+rVV10 elastic constants in VASP, 6 runs (98 to 103 atoms): 684 to 2,695 s each on 16 vCPUs (AMD EPYC, Intel Xeon).", "HSE06 levels in VASP, 4 runs (98 to 101 atoms): 155 to 217 s each on 16 vCPUs (AMD EPYC).", "r²SCAN optical spectrum in VASP, 4 runs (98 to 101 atoms): 558 to 1,059 s each on 16 vCPUs (AMD EPYC, Intel Xeon)."]}